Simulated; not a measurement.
{"formula": "LaIrO5", "space_group": "P-1", "property": "dielectric response", "method": {"name": "PBEsol+U (U = 2.5 eV on Ir) perturbation theory, at 0 K", "program": "dft", "known_error": "In our tests of PBEsol on magnetic insulators, nearly all with a U, the electronic permittivity was typically 17% above the measured one (17 crystals, whose mean errors ran from 5 to 40%), and the static one typically 15% off, mostly too high, and at worst by about 43% (19, many measured at room temperature), but no tested crystal had a moment on a 4d or 5d metal."}, "notes": ["HSE06, or a U, can also open a gap in a crystal that is really a metal, and an insulator's response then doesn't apply to it.", "The values leave out spin–orbit coupling.", "The remaining notes are on the crystal's structure and ground state.", "Without a U, r²SCAN can turn an insulating oxide or halide with moments into a metal.", "r²SCAN can give a metal moments that are too large, or that the real one lacks, and can choose the wrong order."], "caution": "Some of these results are doubtful; see the notes after them.", "structure": {"cell": {"a": 5.615, "b": 5.684, "c": 7.522, "alpha": 69.73, "beta": 70.06, "gamma": 71.66}, "sites": [["La", "2i", 0.4409, 0.5568, 0.2487], ["Ir", "1a", 0, 0, 0], ["Ir", "1b", 0, 0, 0.5], ["O", "2i", 0.0112, 0.8665, 0.2823], ["O", "2i", 0.2059, 0.2188, 0.336], ["O", "2i", 0.2488, 0.1767, 0.9385], ["O", "2i", 0.2614, 0.7058, 0.9625], ["O", "2i", 0.2987, 0.7325, 0.5323]], "relaxed_in": "r²SCAN", "starting_structure": "a calculated one from the Alexandria database"}, "values": {"static_permittivity": null, "electronic_permittivity": null, "ionic_permittivity": null, "refractive_index": null, "principal_refractive_indices": null, "birefringence": null, "reflectance_below_the_gap": null, "electronic_polarisability_Å3_per_formula_unit": null, "static_permittivity_tensor": null, "electronic_permittivity_tensor": null, "born_charges_e": null, "infrared_active_frequencies_cm-1": null, "permittivity_that_each_adds": null, "other_optical_frequencies_cm-1": null, "highest_polar_longitudinal_frequency_cm-1": null}, "ground_state": {"method": "r²SCAN", "program": "dft", "energy_above_hull_meV_per_atom": 147, "magnetic_order": "antiferromagnetic", "kind_of_order_is_decided_in_this_method": false}, "notes_on_the_results": {"notes": ["No permittivity is given. In r²SCAN the gap is under 0.3 eV, so the crystal was relaxed again in PBEsol+U, with a U of 2.5 eV on Ir. These results are for that crystal, and the structure that is given is the one from which it began. The new cell is 1.5% smaller. In PBEsol+U the crystal has no gap, so it screens a steady field completely.", "The crystal has no gap in r²SCAN, and a separate run found one of 1.07 eV in HSE06.", "The remaining notes are on the crystal's structure and ground state.", "The crystal's relaxation began in space group C2/c with 14 atoms in the primitive cell, and didn't keep that symmetry.", "The magnetic order is undecided, since the lowest states are too close to rank with confidence.", "Against the structure on which the magnetic orders were first compared, the lowest one's relaxation strains the crystal by up to 2.5% and shifts atoms by up to 0.52 Å.", "The ground state leaves out spin–orbit coupling, which is strong on Ir, and can change or remove the moments, and with them the order and any gap.", "A further run with spin–orbit coupling ended with markedly other moments than the ground state's, which may or may not be the coupling's doing."]}, "run_times": {"this_property": ["PBEsol+U single point, 7 runs (28 atoms, spin-polarised): from 9 s (24 k-points) to 94 s (240 k-points) on 16 vCPUs (AMD EPYC), summing to 2.7 min.", "PBEsol+U search for the lowest filling of the orbitals (28 atoms, 8 k-points, spin-polarised, light settings): 2.4 min on 4 vCPUs (AMD EPYC).", "PBEsol+U relaxation (28 atoms, 105 k-points, spin-polarised, 7 steps): 63 s on 16 vCPUs (AMD EPYC).", "PBEsol+U single point with band energies (28 atoms, 240 k-points, bands at 322 k-points, spin-polarised): 2.0 min on 16 vCPUs (AMD EPYC).", "Together these used 1.7 vCPU-hours."]}}